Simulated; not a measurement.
{"material": "amorphous Lu₀.₆Sc₀.₄O₁.₅ on 4H-SiC", "family": "amorphous insulators on GaN and silicon carbide", "design": {"channel": "4H-SiC", "host": "Lu", "guest": "Sc", "share": 0.4, "nitrogen": 0}, "what": "one periodic stack of partly crystallised Lu₀.₆Sc₀.₄O₁.₅ and 4H-SiC(0001), with two interfaces", "formula": "Lu23Sc15C120H24O69Si120", "method": "Quenched from the melt with the learned potential PET-MAD, and partly relaxed in r²SCAN with the channel's inner planes held. The barriers use this stack's line-up, HSE06 edges for the channel, and dielectric-dependent PBE0 edges for the vibrating glass. The channel is two mirrored halves, whose backs are capped with hydrogen and face each other across a gap.", "check_against_measurements": {"summary": "Barriers for holes were compared with 18 photoemission values from three groups, mostly of simple oxides on GaN. A change of insulator within one group's values was 0.63 eV off, against 1.03 eV for predicting no change, but among the metal oxides alone it was hardly better than predicting no change. Barriers for electrons failed the same check (1.6 eV off, no better than no change), and oxynitrides, the interface's own dipole and the other properties are unchecked.", "properties": {"barrier for holes": {"bar": "missed, with an error in a change of 0.63 eV, where 0.5 was allowed and predicting no change gives 1.03", "least_change_taken_as_resolved": "0.65 eV"}}, "failed": {"barrier for electrons": "an error in a change of 1.63 eV, against a bar of 0.50 and 1.60 for predicting no change"}}, "known_limit": "Against 12 measured cases on GaN and SiC, ten of this method's conduction edges were within about 0.8 eV, as often high as low. MgO's was about 3 eV too low, and that of an oxide of Al and Ti 1.5 eV too high. So a change in the barrier for electrons between insulators was no better than predicting none.", "caveats": ["By our own rule, a cell is partly crystallised if its cations' strongest Bragg peak is over half a perfect crystal's. Glassy ones have 0.15 to 0.4 of it, and some lie between.", "The hybrid's gaps of these glasses can miss those of real films by about 2 eV either way. Silica's is 9.9 eV against a measured 8.9 (Afanas'ev and Stesmans, 2000), and MgO's barriers on GaN are 2.3 eV for holes and 0.1 for electrons, against a measured 1.2 and 2.8 (Supardan and colleagues, 2019)."], "quench_ps": 13.8, "partly_crystallised": true, "strongest_bragg_peak_of_the_cations": 0.542, "barriers_ev": {"electrons": 0.107, "holes": 2.518}, "r2scan_gap_at_one_k_point_ev": 1.946, "largest_force_left_ev_angstrom": 0.208, "structure_from_learned_potential": {"lattice_angstrom": [[9.228, 5.328, 0.0], [-9.228, 5.328, 0.0], [0.0, 0.0, 44.144]], "sites_fractional": [["Si", 0.0013, 0.51, 0.6218], ["Si", 0.1694, 0.8441, 0.6211], ["Si", 0.0004, 0.01, 0.6197], ["Si", 0.1654, 0.3391, 0.6223], ["Si", 0.3332, 0.6719, 0.6226], ["Si", 0.3371, 0.1705, 0.6196], ["Si", 0.4999, 0.4997, 0.6214], ["Si", 0.666, 0.8349, 0.6207], ["Si", 0.5049, 0.0035, 0.6216], ["Si", 0.6684, 0.3373, 0.6217], ["Si", 0.8364, 0.6765, 0.6208], ["Si", 0.8349, 0.1736, 0.6218], ["C", 0.1685, 0.6742, 0.6076], ["C", 0.3377, 0.004, 0.6065], ["C", 0.1702, 0.1749, 0.6066], ["C", 0.3336, 0.5043, 0.608], ["C", 0.4996, 0.8349, 0.607], ["C", 0.5025, 0.337, 0.6062], ["C", 0.6658, 0.6683, 0.6069], ["C", 0.8307, 0.0046, 0.6065], ["C", 0.6688, 0.171, 0.607], ["C", 0.8347, 0.5064, 0.6072], ["C", 0.0027, 0.8416, 0.6063], ["C", 0.0008, 0.3404, 0.6076], ["Si", 0.167, 0.6679, 0.5643], ["Si", 0.3341, 0.0004, 0.5638], ["Si", 0.1674, 0.1685, 0.5638], ["Si", 0.3332, 0.5007, 0.5645], ["Si", 0.4996, 0.8333, 0.5641], ["Si", 0.5006, 0.3341, 0.5637], ["Si", 0.6662, 0.6666, 0.5639], ["Si", 0.8324, 0.0008, 0.5638], ["Si", 0.6671, 0.1673, 0.5641], ["Si", 0.8335, 0.5009, 0.5642], ["Si", 0.0005, 0.8345, 0.5637], ["Si", 0.0, 0.3345, 0.5643], ["C", 0.1667, 0.5, 0.5496], ["C", 0.3333, 0.8333, 0.5496], ["C", 0.1667, 1.0, 0.5496], ["C", 0.3333, 0.3333, 0.5496], ["C", 0.5, 0.6667, 0.5496], ["C", 0.5, 0.1667, 0.5496], ["C", 0.6667, 0.5, 0.5496], ["C", 0.8333, 0.8333, 0.5496], ["C", 0.6667, 1.0, 0.5496], ["C", 0.8333, 0.3333, 0.5496], ["C", 0.0, 0.6667, 0.5496], ["C", 0.0, 0.1667, 0.5496], ["Si", 0.1667, 0.5, 0.5067], ["Si", 0.3333, 0.8333, 0.5067], ["Si", 0.1667, 1.0, 0.5067], ["Si", 0.3333, 0.3333, 0.5067], ["Si", 0.5, 0.6667, 0.5067], ["Si", 0.5, 0.1667, 0.5067], ["Si", 0.6667, 0.5, 0.5067], ["Si", 0.8333, 0.8333, 0.5067], ["Si", 0.6667, 1.0, 0.5067], ["Si", 0.8333, 0.3333, 0.5067], ["Si", 0.0, 0.6667, 0.5067], ["Si", 0.0, 0.1667, 0.5067], ["C", 0.1667, 0.6667, 0.4924], ["C", 0.3333, 0.0, 0.4924], ["C", 0.1667, 0.1667, 0.4924], ["C", 0.3333, 0.5, 0.4924], ["C", 0.5, 0.8333, 0.4924], ["C", 0.5, 0.3333, 0.4924], ["C", 0.6667, 0.6667, 0.4924], ["C", 0.8333, 0.0, 0.4924], ["C", 0.6667, 0.1667, 0.4924], ["C", 0.8333, 0.5, 0.4924], ["C", 0.0, 0.8333, 0.4924], ["C", 0.0, 0.3333, 0.4924], ["Si", 0.1667, 0.6667, 0.4497], ["Si", 0.3333, 0.0, 0.4497], ["Si", 0.1667, 0.1667, 0.4497], ["Si", 0.3333, 0.5, 0.4497], ["Si", 0.5, 0.8333, 0.4497], ["Si", 0.5, 0.3333, 0.4497], ["Si", 0.6667, 0.6667, 0.4497], ["Si", 0.8333, 0.0, 0.4497], ["Si", 0.6667, 0.1667, 0.4497], ["Si", 0.8333, 0.5, 0.4497], ["Si", 0.0, 0.8333, 0.4497], ["Si", 0.0, 0.3333, 0.4497], ["C", 1.0, 0.5, 0.4355], ["C", 0.1667, 0.8333, 0.4355], ["C", 0.0, 0.0, 0.4355], ["C", 0.1667, 0.3333, 0.4355], ["C", 0.3333, 0.6667, 0.4355], ["C", 0.3333, 0.1667, 0.4355], ["C", 0.5, 0.5, 0.4355], ["C", 0.6667, 0.8333, 0.4355], ["C", 0.5, 1.0, 0.4355], ["C", 0.6667, 0.3333, 0.4355], ["C", 0.8333, 0.6667, 0.4355], ["C", 0.8333, 0.1667, 0.4355], ["Si", 1.0, 0.5, 0.3926], ["Si", 0.1667, 0.8333, 0.3926], ["Si", 0.0, 0.0, 0.3926], ["Si", 0.1667, 0.3333, 0.3926], ["Si", 0.3333, 0.6667, 0.3926], ["Si", 0.3333, 0.1667, 0.3926], ["Si", 0.5, 0.5, 0.3926], ["Si", 0.6667, 0.8333, 0.3926], ["Si", 0.5, 1.0, 0.3926], ["Si", 0.6667, 0.3333, 0.3926], ["Si", 0.8333, 0.6667, 0.3926], ["Si", 0.8333, 0.1667, 0.3926], ["C", 0.1667, 0.6667, 0.3784], ["C", 0.3333, 0.0, 0.3784], ["C", 0.1667, 0.1667, 0.3784], ["C", 0.3333, 0.5, 0.3784], ["C", 0.5, 0.8333, 0.3784], ["C", 0.5, 0.3333, 0.3784], ["C", 0.6667, 0.6667, 0.3784], ["C", 0.8333, 0.0, 0.3784], ["C", 0.6667, 0.1667, 0.3784], ["C", 0.8333, 0.5, 0.3784], ["C", 0.0, 0.8333, 0.3784], ["C", 0.0, 0.3333, 0.3784], ["H", 0.1667, 0.6667, 0.3541], ["H", 0.3333, 0.0, 0.3541], ["H", 0.1667, 0.1667, 0.3541], ["H", 0.3333, 0.5, 0.3541], ["H", 0.5, 0.8333, 0.3541], ["H", 0.5, 0.3333, 0.3541], ["H", 0.6667, 0.6667, 0.3541], ["H", 0.8333, 0.0, 0.3541], ["H", 0.6667, 0.1667, 0.3541], ["H", 0.8333, 0.5, 0.3541], ["H", 0.0, 0.8333, 0.3541], ["H", 0.0, 0.3333, 0.3541], ["Si", 0.002, 0.5011, 0.0002], ["Si", 0.1625, 0.8326, 0.0001], ["Si", 0.9962, 0.9974, 0.9991], ["Si", 0.1645, 0.3297, 0.9998], ["Si", 0.3316, 0.6655, 0.0015], ["Si", 0.3312, 0.1645, 0.9979], ["Si", 0.5005, 0.5026, 0.9978], ["Si", 0.666, 0.831, 0.0022], ["Si", 0.4983, 0.9964, 0.0007], ["Si", 0.6657, 0.3302, 0.9981], ["Si", 0.8344, 0.6634, 0.0003], ["Si", 0.8349, 0.168, 0.0004], ["C", 0.1662, 0.668, 0.0147], ["C", 0.3327, 0.9993, 0.0137], ["C", 0.1655, 0.1635, 0.0135], ["C", 0.333, 0.4984, 0.0139], ["C", 0.4989, 0.8319, 0.0151], ["C", 0.4989, 0.3335, 0.012], ["C", 0.6662, 0.6641, 0.0144], ["C", 0.8324, 0.0004, 0.0145], ["C", 0.6654, 0.1643, 0.0138], ["C", 0.832, 0.4955, 0.014], ["C", 0.9983, 0.8326, 0.0145], ["C", 0.0, 0.333, 0.0145], ["Si", 0.1663, 0.6669, 0.0572], ["Si", 0.3332, 0.0002, 0.0568], ["Si", 0.1667, 0.166, 0.0565], ["Si", 0.3336, 0.4994, 0.0567], ["Si", 0.4997, 0.8333, 0.0576], ["Si", 0.4997, 0.3337, 0.0559], ["Si", 0.6663, 0.6655, 0.057], ["Si", 0.8337, 0.0004, 0.0572], ["Si", 0.6665, 0.1665, 0.0568], ["Si", 0.8328, 0.4988, 0.0567], ["Si", 0.9998, 0.8334, 0.057], ["Si", 0.9999, 0.3332, 0.057], ["C", 0.1667, 0.5, 0.0712], ["C", 0.3333, 0.8333, 0.0712], ["C", 0.1667, 1.0, 0.0712], ["C", 0.3333, 0.3333, 0.0712], ["C", 0.5, 0.6667, 0.0712], ["C", 0.5, 0.1667, 0.0712], ["C", 0.6667, 0.5, 0.0712], ["C", 0.8333, 0.8333, 0.0712], ["C", 0.6667, 1.0, 0.0712], ["C", 0.8333, 0.3333, 0.0712], ["C", 0.0, 0.6667, 0.0712], ["C", 0.0, 0.1667, 0.0712], ["Si", 0.1667, 0.5, 0.1141], ["Si", 0.3333, 0.8333, 0.1141], ["Si", 0.1667, 1.0, 0.1141], ["Si", 0.3333, 0.3333, 0.1141], ["Si", 0.5, 0.6667, 0.1141], ["Si", 0.5, 0.1667, 0.1141], ["Si", 0.6667, 0.5, 0.1141], ["Si", 0.8333, 0.8333, 0.1141], ["Si", 0.6667, 1.0, 0.1141], ["Si", 0.8333, 0.3333, 0.1141], ["Si", 0.0, 0.6667, 0.1141], ["Si", 0.0, 0.1667, 0.1141], ["C", 0.1667, 0.6667, 0.1284], ["C", 0.3333, 0.0, 0.1284], ["C", 0.1667, 0.1667, 0.1284], ["C", 0.3333, 0.5, 0.1284], ["C", 0.5, 0.8333, 0.1284], ["C", 0.5, 0.3333, 0.1284], ["C", 0.6667, 0.6667, 0.1284], ["C", 0.8333, 0.0, 0.1284], ["C", 0.6667, 0.1667, 0.1284], ["C", 0.8333, 0.5, 0.1284], ["C", 0.0, 0.8333, 0.1284], ["C", 0.0, 0.3333, 0.1284], ["Si", 0.1667, 0.6667, 0.1711], ["Si", 0.3333, 0.0, 0.1711], ["Si", 0.1667, 0.1667, 0.1711], ["Si", 0.3333, 0.5, 0.1711], ["Si", 0.5, 0.8333, 0.1711], ["Si", 0.5, 0.3333, 0.1711], ["Si", 0.6667, 0.6667, 0.1711], ["Si", 0.8333, 0.0, 0.1711], ["Si", 0.6667, 0.1667, 0.1711], ["Si", 0.8333, 0.5, 0.1711], ["Si", 0.0, 0.8333, 0.1711], ["Si", 0.0, 0.3333, 0.1711], ["C", 1.0, 0.5, 0.1853], ["C", 0.1667, 0.8333, 0.1853], ["C", 0.0, 0.0, 0.1853], ["C", 0.1667, 0.3333, 0.1853], ["C", 0.3333, 0.6667, 0.1853], ["C", 0.3333, 0.1667, 0.1853], ["C", 0.5, 0.5, 0.1853], ["C", 0.6667, 0.8333, 0.1853], ["C", 0.5, 1.0, 0.1853], ["C", 0.6667, 0.3333, 0.1853], ["C", 0.8333, 0.6667, 0.1853], ["C", 0.8333, 0.1667, 0.1853], ["Si", 1.0, 0.5, 0.2281], ["Si", 0.1667, 0.8333, 0.2281], ["Si", 0.0, 0.0, 0.2281], ["Si", 0.1667, 0.3333, 0.2281], ["Si", 0.3333, 0.6667, 0.2281], ["Si", 0.3333, 0.1667, 0.2281], ["Si", 0.5, 0.5, 0.2281], ["Si", 0.6667, 0.8333, 0.2281], ["Si", 0.5, 1.0, 0.2281], ["Si", 0.6667, 0.3333, 0.2281], ["Si", 0.8333, 0.6667, 0.2281], ["Si", 0.8333, 0.1667, 0.2281], ["C", 0.1667, 0.6667, 0.2424], ["C", 0.3333, 0.0, 0.2424], ["C", 0.1667, 0.1667, 0.2424], ["C", 0.3333, 0.5, 0.2424], ["C", 0.5, 0.8333, 0.2424], ["C", 0.5, 0.3333, 0.2424], ["C", 0.6667, 0.6667, 0.2424], ["C", 0.8333, 0.0, 0.2424], ["C", 0.6667, 0.1667, 0.2424], ["C", 0.8333, 0.5, 0.2424], ["C", 0.0, 0.8333, 0.2424], ["C", 0.0, 0.3333, 0.2424], ["H", 0.1667, 0.6667, 0.2667], ["H", 0.3333, 0.0, 0.2667], ["H", 0.1667, 0.1667, 0.2667], ["H", 0.3333, 0.5, 0.2667], ["H", 0.5, 0.8333, 0.2667], ["H", 0.5, 0.3333, 0.2667], ["H", 0.6667, 0.6667, 0.2667], ["H", 0.8333, 0.0, 0.2667], ["H", 0.6667, 0.1667, 0.2667], ["H", 0.8333, 0.5, 0.2667], ["H", 0.0, 0.8333, 0.2667], ["H", 0.0, 0.3333, 0.2667], ["O", 0.3915, 0.2359, 0.8352], ["O", 0.0757, 0.3752, 0.9039], ["Lu", 0.4156, 0.0694, 0.6914], ["O", 0.3251, 0.7046, 0.9039], ["Sc", 0.9259, 0.3882, 0.824], ["O", 0.6815, 0.866, 0.9049], ["Sc", 0.2176, 0.5445, 0.8719], ["O", 0.4825, 0.0708, 0.7708], ["O", 0.6594, 0.6097, 0.7187], ["O", 0.6086, 0.0858, 0.7174], ["O", 0.1707, 0.124, 0.888], ["Lu", 0.9627, 0.5896, 0.748], ["O", 0.0436, 0.2874, 0.7301], ["O", 0.9438, 0.0156, 0.8466], ["Sc", 0.9205, 0.3587, 0.9337], ["Sc", 0.3166, 0.0709, 0.8671], ["O", 0.8422, 0.6943, 0.6576], ["Sc", 0.7947, 0.8346, 0.8708], ["O", 0.4932, 0.4879, 0.659], ["Lu", 0.9853, 0.3593, 0.6905], ["O", 0.1208, 0.5587, 0.7197], ["O", 0.2686, 0.3234, 0.77], ["Lu", 0.4965, 0.655, 0.6878], ["O", 0.8471, 0.7213, 0.8403], ["O", 0.8834, 0.9647, 0.7173], ["O", 0.3454, 0.1695, 0.6566], ["Lu", 0.7154, 0.0015, 0.6892], ["O", 0.6491, 0.8595, 0.842], ["O", 0.6846, 0.6051, 0.8902], ["Lu", 0.2105, 0.4878, 0.7524], ["O", 0.5152, 0.0621, 0.8506], ["Lu", 0.7954, 0.0487, 0.8132], ["Sc", 0.5083, 0.7239, 0.8073], ["Lu", 0.8902, 0.6085, 0.8777], ["O", 0.3438, 0.7086, 0.7784], ["O", 0.5044, 0.2515, 0.893], ["Lu", 0.5032, 0.4303, 0.8724], ["O", 0.5784, 0.8212, 0.7211], ["Sc", 0.6898, 0.2423, 0.8757], ["Lu", 0.2011, 0.7204, 0.8142], ["O", 0.6372, 0.8995, 0.7811], ["Sc", 0.6875, 0.9953, 0.9395], ["O", 0.3207, 0.8665, 0.7156], ["O", 0.3478, 0.468, 0.8893], ["Lu", 0.3065, 0.353, 0.8155], ["O", 0.1617, 0.8365, 0.9627], ["O", 0.1949, 0.91, 0.8314], ["Sc", 0.6364, 0.2476, 0.7436], ["Lu", 0.7525, 0.5168, 0.6883], ["Lu", 0.7381, 0.8066, 0.7498], ["O", 0.6244, 0.0877, 0.9086], ["O", 0.0496, 0.5233, 0.7875], ["Lu", 0.0105, 0.8978, 0.6877], ["O", 0.3305, 0.1519, 0.9605], ["O", 0.1589, 0.3432, 0.6602], ["O", 0.6623, 0.8299, 0.9651], ["Sc", 0.0458, 0.2095, 0.872], ["O", 0.3594, 0.4787, 0.7186], ["O", 0.8247, 0.4134, 0.9023], ["Lu", 0.071, 0.1238, 0.7449], ["O", 0.5019, 0.5347, 0.8298], ["O", 0.9963, 0.0273, 0.6556], ["O", 0.4963, 0.9851, 0.9621], ["O", 0.6088, 0.3766, 0.7769], ["Sc", 0.5032, 0.4498, 0.7453], ["O", 0.8354, 0.1718, 0.9623], ["Lu", 0.3042, 0.4925, 0.9355], ["O", 0.8413, 0.1836, 0.6596], ["O", 0.3314, 0.6708, 0.9643], ["O", 0.6588, 0.3101, 0.9613], ["Sc", 0.4742, 0.9016, 0.7483], ["Lu", 0.5542, 0.1942, 0.8098], ["O", 0.5177, 0.0035, 0.6585], ["O", 0.6572, 0.8276, 0.6581], ["O", 0.3563, 0.7098, 0.8417], ["Lu", 0.7049, 0.561, 0.8068], ["O", 0.5782, 0.6207, 0.7766], ["Lu", 0.3003, 0.296, 0.6864], ["O", 0.1739, 0.8609, 0.6587], ["Sc", 0.308, 0.8178, 0.9382], ["O", 0.9846, 0.7051, 0.7088], ["O", 0.3118, 0.9704, 0.9091], ["O", 0.162, 0.3286, 0.9632], ["Sc", 0.4972, 0.1672, 0.934], ["O", 0.836, 0.6591, 0.9641], ["O", 0.502, 0.5211, 0.96], ["O", 0.9865, 0.9923, 0.9625], ["Lu", 0.5095, 0.8798, 0.8746], ["O", 0.0077, 0.5255, 0.6594], ["O", 0.6702, 0.3405, 0.6583], ["Sc", 0.1782, 0.7117, 0.6878], ["O", 0.7357, 0.4082, 0.8401], ["O", 0.8954, 0.7113, 0.7793], ["Lu", 0.7123, 0.696, 0.9349], ["O", 0.1925, 0.0896, 0.7108], ["O", 0.5028, 0.2919, 0.7171], ["Lu", 0.0017, 0.8931, 0.8138], ["O", 0.9385, 0.0085, 0.7833], ["O", 0.7737, 0.2304, 0.797], ["O", 0.0128, 0.5064, 0.9635], ["O", 0.3297, 0.674, 0.6605], ["O", 0.8199, 0.404, 0.7224], ["O", 0.9368, 0.8118, 0.9028], ["Lu", 0.1179, 0.9826, 0.9285], ["O", 0.1373, 0.3625, 0.8388], ["O", 0.0553, 0.5794, 0.851], ["O", 0.8522, 0.2141, 0.8551]]}, "structure_after_r2scan": {"lattice_angstrom": [[9.228, 5.328, 0.0], [-9.228, 5.328, 0.0], [0.0, 0.0, 44.144]], "sites_fractional": [["Si", 0.0007, 0.5053, 0.6218], ["Si", 0.172, 0.84, 0.6206], ["Si", 0.9983, 0.0057, 0.6208], ["Si", 0.1673, 0.3366, 0.6209], ["Si", 0.3341, 0.6683, 0.621], ["Si", 0.3375, 0.1671, 0.6201], ["Si", 0.4991, 0.4964, 0.6208], ["Si", 0.6661, 0.833, 0.62], ["Si", 0.5042, 0.0013, 0.6208], ["Si", 0.667, 0.3339, 0.6214], ["Si", 0.8372, 0.6733, 0.6213], ["Si", 0.8343, 0.1703, 0.622], ["C", 0.1679, 0.6697, 0.6074], ["C", 0.3372, 0.0019, 0.6061], ["C", 0.1687, 0.1699, 0.6072], ["C", 0.3343, 0.5018, 0.6069], ["C", 0.5, 0.8329, 0.6064], ["C", 0.5016, 0.3339, 0.6061], ["C", 0.6669, 0.6661, 0.6071], ["C", 0.8315, 0.0025, 0.6067], ["C", 0.6694, 0.1692, 0.6069], ["C", 0.8347, 0.5038, 0.6074], ["C", 0.0034, 0.8392, 0.607], ["C", 0.0007, 0.3372, 0.6076], ["Si", 0.1667, 0.6671, 0.5641], ["Si", 0.3341, 0.0002, 0.5637], ["Si", 0.1671, 0.1672, 0.5641], ["Si", 0.3335, 0.5002, 0.564], ["Si", 0.4998, 0.833, 0.5638], ["Si", 0.5004, 0.3334, 0.5637], ["Si", 0.6665, 0.666, 0.564], ["Si", 0.8326, 0.0006, 0.5639], ["Si", 0.6673, 0.1671, 0.5641], ["Si", 0.8336, 0.5005, 0.5643], ["Si", 0.0007, 0.8344, 0.564], ["Si", 0.9997, 0.3339, 0.5643], ["C", 0.1667, 0.5, 0.5496], ["C", 0.3333, 0.8333, 0.5496], ["C", 0.1667, 1.0, 0.5496], ["C", 0.3333, 0.3333, 0.5496], ["C", 0.5, 0.6667, 0.5496], ["C", 0.5, 0.1667, 0.5496], ["C", 0.6667, 0.5, 0.5496], ["C", 0.8333, 0.8333, 0.5496], ["C", 0.6667, 1.0, 0.5496], ["C", 0.8333, 0.3333, 0.5496], ["C", 0.0, 0.6667, 0.5496], ["C", 0.0, 0.1667, 0.5496], ["Si", 0.1667, 0.5, 0.5067], ["Si", 0.3333, 0.8333, 0.5067], ["Si", 0.1667, 1.0, 0.5067], ["Si", 0.3333, 0.3333, 0.5067], ["Si", 0.5, 0.6667, 0.5067], ["Si", 0.5, 0.1667, 0.5067], ["Si", 0.6667, 0.5, 0.5067], ["Si", 0.8333, 0.8333, 0.5067], ["Si", 0.6667, 1.0, 0.5067], ["Si", 0.8333, 0.3333, 0.5067], ["Si", 0.0, 0.6667, 0.5067], ["Si", 0.0, 0.1667, 0.5067], ["C", 0.1667, 0.6667, 0.4924], ["C", 0.3333, 0.0, 0.4924], ["C", 0.1667, 0.1667, 0.4924], ["C", 0.3333, 0.5, 0.4924], ["C", 0.5, 0.8333, 0.4924], ["C", 0.5, 0.3333, 0.4924], ["C", 0.6667, 0.6667, 0.4924], ["C", 0.8333, 0.0, 0.4924], ["C", 0.6667, 0.1667, 0.4924], ["C", 0.8333, 0.5, 0.4924], ["C", 0.0, 0.8333, 0.4924], ["C", 0.0, 0.3333, 0.4924], ["Si", 0.1667, 0.6667, 0.4497], ["Si", 0.3333, 0.0, 0.4497], ["Si", 0.1667, 0.1667, 0.4497], ["Si", 0.3333, 0.5, 0.4497], ["Si", 0.5, 0.8333, 0.4497], ["Si", 0.5, 0.3333, 0.4497], ["Si", 0.6667, 0.6667, 0.4497], ["Si", 0.8333, 0.0, 0.4497], ["Si", 0.6667, 0.1667, 0.4497], ["Si", 0.8333, 0.5, 0.4497], ["Si", 0.0, 0.8333, 0.4497], ["Si", 0.0, 0.3333, 0.4497], ["C", 1.0, 0.5, 0.4355], ["C", 0.1667, 0.8333, 0.4355], ["C", 0.0, 0.0, 0.4355], ["C", 0.1667, 0.3333, 0.4355], ["C", 0.3333, 0.6667, 0.4355], ["C", 0.3333, 0.1667, 0.4355], ["C", 0.5, 0.5, 0.4355], ["C", 0.6667, 0.8333, 0.4355], ["C", 0.5, 1.0, 0.4355], ["C", 0.6667, 0.3333, 0.4355], ["C", 0.8333, 0.6667, 0.4355], ["C", 0.8333, 0.1667, 0.4355], ["Si", 1.0, 0.5, 0.3926], ["Si", 0.1667, 0.8333, 0.3926], ["Si", 0.0, 0.0, 0.3926], ["Si", 0.1667, 0.3333, 0.3926], ["Si", 0.3333, 0.6667, 0.3926], ["Si", 0.3333, 0.1667, 0.3926], ["Si", 0.5, 0.5, 0.3926], ["Si", 0.6667, 0.8333, 0.3926], ["Si", 0.5, 1.0, 0.3926], ["Si", 0.6667, 0.3333, 0.3926], ["Si", 0.8333, 0.6667, 0.3926], ["Si", 0.8333, 0.1667, 0.3926], ["C", 0.1667, 0.6667, 0.3784], ["C", 0.3333, 0.0, 0.3784], ["C", 0.1667, 0.1667, 0.3784], ["C", 0.3333, 0.5, 0.3784], ["C", 0.5, 0.8333, 0.3784], ["C", 0.5, 0.3333, 0.3784], ["C", 0.6667, 0.6667, 0.3784], ["C", 0.8333, 0.0, 0.3784], ["C", 0.6667, 0.1667, 0.3784], ["C", 0.8333, 0.5, 0.3784], ["C", 0.0, 0.8333, 0.3784], ["C", 0.0, 0.3333, 0.3784], ["H", 0.1667, 0.6667, 0.3541], ["H", 0.3333, 0.0, 0.3541], ["H", 0.1667, 0.1667, 0.3541], ["H", 0.3333, 0.5, 0.3541], ["H", 0.5, 0.8333, 0.3541], ["H", 0.5, 0.3333, 0.3541], ["H", 0.6667, 0.6667, 0.3541], ["H", 0.8333, 0.0, 0.3541], ["H", 0.6667, 0.1667, 0.3541], ["H", 0.8333, 0.5, 0.3541], ["H", 0.0, 0.8333, 0.3541], ["H", 0.0, 0.3333, 0.3541], ["Si", 0.0001, 0.5006, 1.0], ["Si", 0.1658, 0.8312, 0.9996], ["Si", 0.9948, 0.997, 0.9972], ["Si", 0.161, 0.3296, 0.0], ["Si", 0.3305, 0.6624, 0.0022], ["Si", 0.332, 0.1624, 0.9979], ["Si", 0.4983, 0.4962, 0.0003], ["Si", 0.6613, 0.8254, 0.0011], ["Si", 0.4991, 0.9957, 0.0009], ["Si", 0.6647, 0.3307, 0.9989], ["Si", 0.8335, 0.6637, 0.9994], ["Si", 0.8327, 0.1675, 0.0008], ["C", 0.1654, 0.666, 0.0147], ["C", 0.3326, 0.998, 0.0139], ["C", 0.164, 0.1626, 0.0122], ["C", 0.3308, 0.4953, 0.0144], ["C", 0.4981, 0.8297, 0.015], ["C", 0.4973, 0.3296, 0.0133], ["C", 0.6654, 0.6623, 0.0145], ["C", 0.8301, 0.997, 0.0131], ["C", 0.6651, 0.1644, 0.014], ["C", 0.8318, 0.4971, 0.0137], ["C", 0.9995, 0.8334, 0.0129], ["C", 0.998, 0.3325, 0.0148], ["Si", 0.166, 0.6667, 0.0572], ["Si", 0.3331, 0.9998, 0.0567], ["Si", 0.1663, 0.1655, 0.0561], ["Si", 0.3328, 0.4987, 0.0572], ["Si", 0.4997, 0.8329, 0.0575], ["Si", 0.4993, 0.3324, 0.0565], ["Si", 0.6664, 0.6656, 0.0571], ["Si", 0.8331, 0.9995, 0.0567], ["Si", 0.6664, 0.1665, 0.0569], ["Si", 0.8328, 0.4993, 0.0566], ["Si", 0.0001, 0.8338, 0.0563], ["Si", 0.9995, 0.3333, 0.0572], ["C", 0.1667, 0.5, 0.0712], ["C", 0.3333, 0.8333, 0.0712], ["C", 0.1667, 1.0, 0.0712], ["C", 0.3333, 0.3333, 0.0712], ["C", 0.5, 0.6667, 0.0712], ["C", 0.5, 0.1667, 0.0712], ["C", 0.6667, 0.5, 0.0712], ["C", 0.8333, 0.8333, 0.0712], ["C", 0.6667, 1.0, 0.0712], ["C", 0.8333, 0.3333, 0.0712], ["C", 0.0, 0.6667, 0.0712], ["C", 0.0, 0.1667, 0.0712], ["Si", 0.1667, 0.5, 0.1141], ["Si", 0.3333, 0.8333, 0.1141], ["Si", 0.1667, 1.0, 0.1141], ["Si", 0.3333, 0.3333, 0.1141], ["Si", 0.5, 0.6667, 0.1141], ["Si", 0.5, 0.1667, 0.1141], ["Si", 0.6667, 0.5, 0.1141], ["Si", 0.8333, 0.8333, 0.1141], ["Si", 0.6667, 1.0, 0.1141], ["Si", 0.8333, 0.3333, 0.1141], ["Si", 0.0, 0.6667, 0.1141], ["Si", 0.0, 0.1667, 0.1141], ["C", 0.1667, 0.6667, 0.1284], ["C", 0.3333, 0.0, 0.1284], ["C", 0.1667, 0.1667, 0.1284], ["C", 0.3333, 0.5, 0.1284], ["C", 0.5, 0.8333, 0.1284], ["C", 0.5, 0.3333, 0.1284], ["C", 0.6667, 0.6667, 0.1284], ["C", 0.8333, 0.0, 0.1284], ["C", 0.6667, 0.1667, 0.1284], ["C", 0.8333, 0.5, 0.1284], ["C", 0.0, 0.8333, 0.1284], ["C", 0.0, 0.3333, 0.1284], ["Si", 0.1667, 0.6667, 0.1711], ["Si", 0.3333, 0.0, 0.1711], ["Si", 0.1667, 0.1667, 0.1711], ["Si", 0.3333, 0.5, 0.1711], ["Si", 0.5, 0.8333, 0.1711], ["Si", 0.5, 0.3333, 0.1711], ["Si", 0.6667, 0.6667, 0.1711], ["Si", 0.8333, 0.0, 0.1711], ["Si", 0.6667, 0.1667, 0.1711], ["Si", 0.8333, 0.5, 0.1711], ["Si", 0.0, 0.8333, 0.1711], ["Si", 0.0, 0.3333, 0.1711], ["C", 1.0, 0.5, 0.1853], ["C", 0.1667, 0.8333, 0.1853], ["C", 0.0, 0.0, 0.1853], ["C", 0.1667, 0.3333, 0.1853], ["C", 0.3333, 0.6667, 0.1853], ["C", 0.3333, 0.1667, 0.1853], ["C", 0.5, 0.5, 0.1853], ["C", 0.6667, 0.8333, 0.1853], ["C", 0.5, 1.0, 0.1853], ["C", 0.6667, 0.3333, 0.1853], ["C", 0.8333, 0.6667, 0.1853], ["C", 0.8333, 0.1667, 0.1853], ["Si", 1.0, 0.5, 0.2281], ["Si", 0.1667, 0.8333, 0.2281], ["Si", 0.0, 0.0, 0.2281], ["Si", 0.1667, 0.3333, 0.2281], ["Si", 0.3333, 0.6667, 0.2281], ["Si", 0.3333, 0.1667, 0.2281], ["Si", 0.5, 0.5, 0.2281], ["Si", 0.6667, 0.8333, 0.2281], ["Si", 0.5, 1.0, 0.2281], ["Si", 0.6667, 0.3333, 0.2281], ["Si", 0.8333, 0.6667, 0.2281], ["Si", 0.8333, 0.1667, 0.2281], ["C", 0.1667, 0.6667, 0.2424], ["C", 0.3333, 0.0, 0.2424], ["C", 0.1667, 0.1667, 0.2424], ["C", 0.3333, 0.5, 0.2424], ["C", 0.5, 0.8333, 0.2424], ["C", 0.5, 0.3333, 0.2424], ["C", 0.6667, 0.6667, 0.2424], ["C", 0.8333, 0.0, 0.2424], ["C", 0.6667, 0.1667, 0.2424], ["C", 0.8333, 0.5, 0.2424], ["C", 0.0, 0.8333, 0.2424], ["C", 0.0, 0.3333, 0.2424], ["H", 0.1667, 0.6667, 0.2667], ["H", 0.3333, 0.0, 0.2667], ["H", 0.1667, 0.1667, 0.2667], ["H", 0.3333, 0.5, 0.2667], ["H", 0.5, 0.8333, 0.2667], ["H", 0.5, 0.3333, 0.2667], ["H", 0.6667, 0.6667, 0.2667], ["H", 0.8333, 0.0, 0.2667], ["H", 0.6667, 0.1667, 0.2667], ["H", 0.8333, 0.5, 0.2667], ["H", 0.0, 0.8333, 0.2667], ["H", 0.0, 0.3333, 0.2667], ["O", 0.4335, 0.216, 0.8358], ["O", 0.1347, 0.369, 0.9028], ["Lu", 0.4329, 0.0688, 0.692], ["O", 0.3563, 0.6993, 0.9044], ["Sc", 0.9511, 0.3706, 0.8237], ["O", 0.736, 0.8384, 0.9053], ["Sc", 0.2705, 0.5342, 0.872], ["O", 0.5191, 0.0497, 0.7714], ["O", 0.7136, 0.5865, 0.723], ["O", 0.652, 0.0687, 0.7179], ["O", 0.2212, 0.1255, 0.8887], ["Lu", 0.9894, 0.5751, 0.7479], ["O", 0.1049, 0.2753, 0.7211], ["O", 0.9912, 0.9971, 0.8468], ["Sc", 0.9764, 0.3497, 0.9367], ["Sc", 0.3545, 0.0521, 0.8681], ["O", 0.8497, 0.6883, 0.6585], ["Sc", 0.8491, 0.8106, 0.8715], ["O", 0.4857, 0.4832, 0.6584], ["Lu", 0.0035, 0.3511, 0.6895], ["O", 0.1518, 0.5484, 0.7191], ["O", 0.2951, 0.3071, 0.7687], ["Lu", 0.4965, 0.6542, 0.6853], ["O", 0.8958, 0.6958, 0.8402], ["O", 0.9164, 0.9489, 0.7193], ["O", 0.3449, 0.1643, 0.6571], ["Lu", 0.7679, 0.9884, 0.6902], ["O", 0.6975, 0.8407, 0.8425], ["O", 0.7369, 0.5791, 0.8912], ["Lu", 0.248, 0.4789, 0.7515], ["O", 0.5582, 0.038, 0.8522], ["Lu", 0.838, 0.0296, 0.8141], ["Sc", 0.5504, 0.7101, 0.8079], ["Lu", 0.9406, 0.5883, 0.8796], ["O", 0.381, 0.6889, 0.778], ["O", 0.5495, 0.2308, 0.8933], ["Lu", 0.5424, 0.4121, 0.8743], ["O", 0.617, 0.8014, 0.7207], ["Sc", 0.7316, 0.2149, 0.8788], ["Lu", 0.2422, 0.7012, 0.8148], ["O", 0.6782, 0.8814, 0.7815], ["Sc", 0.7771, 0.9857, 0.9395], ["O", 0.3571, 0.8557, 0.7151], ["O", 0.4419, 0.5055, 0.8973], ["Lu", 0.3686, 0.3424, 0.8131], ["O", 0.175, 0.8336, 0.962], ["O", 0.2398, 0.8936, 0.8297], ["Sc", 0.6703, 0.2263, 0.7442], ["Lu", 0.7919, 0.5066, 0.6873], ["Lu", 0.7738, 0.782, 0.7508], ["O", 0.6795, 0.0529, 0.9088], ["O", 0.0815, 0.5099, 0.7868], ["Lu", 0.0323, 0.8862, 0.6865], ["O", 0.334, 0.1491, 0.9602], ["O", 0.1654, 0.3403, 0.6587], ["O", 0.6548, 0.8131, 0.9635], ["Sc", 0.0944, 0.1989, 0.8706], ["O", 0.4021, 0.479, 0.7187], ["O", 0.8757, 0.3868, 0.9026], ["Lu", 0.1096, 0.1113, 0.7451], ["O", 0.5533, 0.5219, 0.8324], ["O", 0.9854, 0.0121, 0.6575], ["O", 0.4971, 0.9861, 0.9631], ["O", 0.6388, 0.3537, 0.7786], ["Sc", 0.5408, 0.4337, 0.7443], ["O", 0.8405, 0.173, 0.9629], ["Lu", 0.3214, 0.4918, 0.9368], ["O", 0.8451, 0.1767, 0.6599], ["O", 0.3319, 0.6609, 0.9651], ["O", 0.6531, 0.3153, 0.9622], ["Sc", 0.5144, 0.8876, 0.747], ["Lu", 0.5925, 0.169, 0.8112], ["O", 0.511, 0.9977, 0.6572], ["O", 0.6604, 0.8242, 0.6575], ["O", 0.4027, 0.6962, 0.8418], ["Lu", 0.7421, 0.5403, 0.8077], ["O", 0.6029, 0.594, 0.778], ["Lu", 0.2972, 0.2919, 0.6867], ["O", 0.1825, 0.8499, 0.6583], ["Sc", 0.3331, 0.8163, 0.9387], ["O", 0.0188, 0.7011, 0.7095], ["O", 0.34, 0.968, 0.9106], ["O", 0.1493, 0.3334, 0.963], ["Sc", 0.5112, 0.158, 0.9368], ["O", 0.8327, 0.6643, 0.9629], ["O", 0.4966, 0.5002, 0.9626], ["O", 0.982, 0.9956, 0.9591], ["Lu", 0.5613, 0.8597, 0.8769], ["O", 0.004, 0.5147, 0.66], ["O", 0.6675, 0.3357, 0.658], ["Sc", 0.2011, 0.7094, 0.6883], ["O", 0.7751, 0.3839, 0.8397], ["O", 0.9226, 0.6978, 0.7786], ["Lu", 0.6788, 0.6431, 0.9337], ["O", 0.2218, 0.0725, 0.7104], ["O", 0.5367, 0.2711, 0.7193], ["Lu", 0.0436, 0.8747, 0.814], ["O", 0.9836, 0.9965, 0.7841], ["O", 0.8107, 0.2082, 0.7963], ["O", 0.0106, 0.5044, 0.9631], ["O", 0.3317, 0.6655, 0.659], ["O", 0.8542, 0.3872, 0.7222], ["O", 0.0088, 0.8056, 0.8975], ["Lu", 0.1424, 0.9751, 0.929], ["O", 0.2205, 0.3555, 0.842], ["O", 0.1018, 0.5566, 0.851], ["O", 0.905, 0.2026, 0.8534]]}, "definitions": "The barrier for holes is the channel's valence edge less the insulator's, and that for electrons is the insulator's conduction edge less the channel's. By our own rule, the glass's valence edge passes over one filled level for every 20 anions, which in oxides usually puts it 0.2 to 0.7 eV under the highest, and with nitrogen can put it further. Its conduction edge passes over up to as many empty levels that are spread over fewer than ten atoms.", "run_times": ["r²SCAN and HSE06 on the channel's crystal (8 atoms): 8 s on 16 vCPUs (Intel Xeon).", "melt, quench and vibrations of the glass with PET-MAD, 6 runs (100 atoms): 1,513 to 2,542 s each on 4 vCPUs (AMD EPYC).", "r²SCAN relaxation of the glass in the DFT code, 6 runs (100 atoms): 186 to 622 s each on 16 vCPUs (AMD EPYC, Intel Xeon).", "levels of the glass in the DFT code, once with HSE06 and twice with dielectric-dependent PBE0, 6 runs (100 atoms): 403 to 623 s each on 16 vCPUs (AMD EPYC).", "melt and quench of the insulator on the channel with PET-MAD, 10 runs (275 atoms): 1,389 to 2,913 s each on 16 vCPUs (AMD EPYC).", "r²SCAN relaxation of the stack in the DFT code, 10 runs (371 atoms): 199 to 428 s each on 16 vCPUs (AMD EPYC, Intel Xeon)."]}